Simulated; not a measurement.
{"formula": "SrCr2(P2O7)2", "space_group": "P-1", "property": "magnetic ground state among collinear orders", "method": {"name": "r²SCAN+U (U = 1 eV on Cr)", "program": "dft", "known_error": "On oxides and halides with a U in our tests, it told rightly whether a magnet has a net moment or is an antiferromagnet in 158 of 184, missed measured ordered moments by 0.3 μB on average, and gave an order to 10 of 11 that really have none. Its competing phases and elements may have used one too. Put on one zero, their energies agreed within 0.13 meV per atom in nine of ten, but about one magnetic run in fifty ended in another state."}, "notes": ["The moments are spins alone, and a site's is that within a sphere whose radius is about 0.4 of its atom's shortest bond.", "A label such as Cr1 counts that element's sites, in the structure's order.", "In our tests on oxides, the gap in r²SCAN with a U missed measured ones by 0.5 eV on average, and was about as often too wide as too narrow."], "caution": "Some of these results are doubtful; see the notes after them.", "structure": {"cell": {"a": 4.777, "b": 7.084, "c": 7.736, "alpha": 90.43, "beta": 92.16, "gamma": 106.69}, "sites": [["Sr", "1a", 0, 0, 0], ["Cr", "1b", 0, 0, 0.5], ["Cr", "1e", 0.5, 0.5, 0], ["P", "2i", 0.0378, 0.6229, 0.7557], ["P", "2i", 0.3813, 0.7644, 0.304], ["O", "2i", 0.0967, 0.8152, 0.6619], ["O", "2i", 0.1139, 0.3539, 0.0768], ["O", "2i", 0.1775, 0.8968, 0.2985], ["O", "2i", 0.1887, 0.5477, 0.3549], ["O", "2i", 0.316, 0.5672, 0.7897], ["O", "2i", 0.3795, 0.1856, 0.5587], ["O", "2i", 0.4859, 0.7541, 0.1182]], "relaxed_in": "r²SCAN+U (U = 1 eV on Cr)", "starting_structure": "a guess, made by putting other elements into another crystal's structure, and relaxing or resizing it with learned potentials"}, "values": {"magnetic_order": "ferromagnetic", "kind_of_order_is_decided_in_this_method": false, "net_moment_μB_per_formula_unit": 6.0, "magnetisation_T": 0.28, "site_moments_μB": {"Cr1": 2.42, "Cr2": 2.42}, "list_of_orders": [{"order": "spins opposed in all of the Cr1–Cr1 pairs at 4.78 Å, all of the Cr1–Cr2 pairs at 5.24 Å, all at 5.41 Å and all of the Cr1–Cr1 pairs at 7.08 Å", "energy_meV_per_magnetic_atom": -0.6}, {"order": "spins opposed in all of the Cr1–Cr1 pairs at 4.78 Å, none of the Cr1–Cr2 pairs at 5.24 Å, all at 5.41 Å and none of the Cr1–Cr1 pairs at 7.08 Å", "energy_meV_per_magnetic_atom": -0.2}, {"order": "spins opposed in none of the Cr1–Cr1 pairs at 4.78 Å, all of the Cr1–Cr2 pairs at 5.24 Å, none at 5.41 Å and all of the Cr1–Cr1 pairs at 7.08 Å", "energy_meV_per_magnetic_atom": 0.0}, {"order": "parallel spins", "energy_meV_per_magnetic_atom": 0}]}, "ground_state": {"method": "r²SCAN+U", "program": "dft", "energy_above_hull_meV_per_atom": 0}, "notes_on_the_results": {"notes": ["By their coarse meshes of k-points, the list's energies can be several meV off.", "The lowest orders that were compared lie within 1 meV per magnetic atom of each other, so in this method the crystal would order only below about 10 K, if at all, unless other pairs of spins couple more strongly.", "The magnetic order is undecided, since the lowest states are too close to rank with confidence. One of them has opposed spins and no net moment, and the values are for another.", "No state is clearly lower than this one, of those found from 13 collinear starts. The list's distances and energies, per Cr, are from rougher runs with fewer k-points, on the structure relaxed from parallel spins. With the full k-points, and relaxed only where that promised a gain, the best other state lies 0.6 meV per Cr lower. That is so slight that parallel spins are shown by convention. The gap depends on the order: in r²SCAN+U and on the same k-points, another state, with opposed spins and no net moment, has a gap that is 0.24 eV wider. In the rougher runs, an opposed order at −0.2 meV per Cr has a gap in r²SCAN+U that is 0.45 eV wider than parallel spins'. The list leaves out further states, from +0.1 up."]}}